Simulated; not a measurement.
{"formula": "RbNiF3", "space_group": "P6_3/mmc", "property": "electric field gradients and quadrupole couplings", "method": {"name": "r²SCAN+U (U = 2.4 eV on Ni)", "program": "our DFT code", "known_error": "In our tests on 74 crystals, none a known magnet or with a U, 83 quadrupole couplings lay typically 10% from the measured ones, but small ones can be far off, and in four salts with nearly degenerate d orbitals Fe's Mössbauer splittings were mostly 1.6 to 3 times too large."}, "notes": ["The gradients are for atoms at rest. Vzz is the tensor's principal value of largest size. A coupling is the size of eQVzz/h, for the isotope's tabulated quadrupole moment Q (Stone, IAEA, INDC(NDS)-0833, 2021). A site's number counts its element's sites in the structure's order.", "The gradients are those of the magnetic state, whose order, uneven filling of the orbitals or slight distortion can give a site a gradient or an asymmetry that the structure's symmetry forbids. Where it makes a site's atoms differ, the largest is given. An NQR line leaves out the hyperfine field of that order, which would split it.", "The remaining notes are on the crystal's structure and ground state.", "In our tests on five chlorides and bromides, the gap in r²SCAN with a U was up to 1.5 eV too narrow. We have tested no fluoride, whose gap may be several eV too narrow.", "r²SCAN+U can choose the wrong magnetic order, or give one to a crystal that really has none."], "caution": "Some of these results are doubtful; see the notes after them.", "structure": {"cell": {"a": 5.846, "c": 14.312}, "sites": [["Rb", "2b", 0, 0, 0.25], ["Rb", "4f", "1/3", "2/3", 0.0934], ["Ni", "2a", 0, 0, 0], ["Ni", "4f", "1/3", "2/3", 0.6554], ["F", "6h", 0.5174, 0.0348, 0.25], ["F", "12k", 0.1657, 0.3314, 0.5799]], "relaxed_in": "r²SCAN+U (U = 2.4 eV on Ni)", "starting_structure": "a measured one from the Crystallography Open Database"}, "values": {"sites": {"Rb1": {"Vzz_1e21_V_per_m2": 0.84, "asymmetry": 0.0, "Vzz_axis": "along c", "isotope": "87Rb", "quadrupole_coupling_size_MHz": 2.72, "highest_NQR_line_MHz": 1.36}, "Rb2": {"Vzz_1e21_V_per_m2": 0.44, "asymmetry": 0.0, "Vzz_axis": "along c", "isotope": "87Rb", "quadrupole_coupling_size_MHz": 1.43, "highest_NQR_line_MHz": 0.715}, "Ni1": {"Vzz_1e21_V_per_m2": 0.035, "asymmetry": 0.0, "isotope": "61Ni", "quadrupole_coupling_size_MHz": 0.136, "highest_NQR_line_MHz": 0.068}, "Ni2": {"Vzz_1e21_V_per_m2": -0.083, "asymmetry": 0.0, "isotope": "61Ni", "quadrupole_coupling_size_MHz": 0.325, "highest_NQR_line_MHz": 0.162}, "F1": {"Vzz_1e21_V_per_m2": -5.99, "asymmetry": 0.27}, "F2": {"Vzz_1e21_V_per_m2": 11.3, "asymmetry": 0.01}}}, "ground_state": {"method": "r²SCAN+U", "program": "our DFT code", "energy_above_hull_meV_per_atom": 0, "magnetic_order": "ferrimagnetic"}, "notes_on_the_results": {"notes": ["The gradient at Ni1 and Ni2 is less sure than the known error says. In our repeats of gradients over 0.3 × 10²¹ V/m² that passed our other checks, our DFT code's and VASP's sizes differed by over a quarter at 17 of 48 sites of Ni and 12 of 44 of Ir, against 4% of all others."]}, "run_times": {"this_property": ["Our DFT code, r²SCAN+U single point with electric field gradients (30 atoms, 147 k-points, spin-polarised): 30 s on 16 vCPUs (AMD EPYC)."]}}